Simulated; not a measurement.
{"formula": "C10H14CoN4O8", "space_group": "P-1", "property": "effective masses", "method": {"name": "r²SCAN+rVV10 without spin–orbit coupling or phonons, as the bare bands' conductivity masses, averaged over each edge's carriers at 300 K", "program": "The DFT code and BoltzTraP2 26.3.1"}, "notes": ["A carrier's mass is the harmonic mean over directions.", "The distance to the next band is the least at one k-point, among the states within 0.1 eV of the edge.", "A density-of-states mass is that of one band with both spins which would hold as many carriers.", "The moments are held in their order, which a real crystal may have lost at 300 K. Another order, even of nearly the same energy, can halve or double a heavy mass.", "Values are capped at 50 mₑ. A heavier mass is only rough, and the interpolation's noise can make it far too light.", "Coordinates of k are in the reciprocal axes of the conventional cell.", "The remaining notes are on the crystal's structure and ground state.", "Without a U, the gap in r²SCAN+rVV10 of a compound with moments on an open d shell can be several times too narrow.", "r²SCAN+rVV10 can choose the wrong magnetic order, or give one to a crystal that really has none."], "caution": "Some of these results are doubtful; see the notes after them.", "structure": {"cell": {"a": 5.379, "b": 6.984, "c": 9.379, "alpha": 82.47, "beta": 89.75, "gamma": 71.52}, "sites": [["Co", "1a", 0, 0, 0], ["C", "2i", 0.1277, 0.179, 0.7296], ["C", "2i", 0.1488, 0.6904, 0.2476], ["C", "2i", 0.2858, 0.517, 0.3391], ["C", "2i", 0.4619, 0.5862, 0.6982], ["C", "2i", 0.4977, 0.3496, 0.8959], ["O", "2i", 0.1051, 0.2084, 0.1123], ["O", "2i", 0.2322, 0.2183, 0.6146], ["O", "2i", 0.2348, 0.0397, 0.831], ["O", "2i", 0.2463, 0.0115, 0.3797], ["N", "2i", 0.2561, 0.7551, 0.1291], ["N", "2i", 0.3533, 0.5186, 0.8145], ["H", "2i", 0.0562, 0.6816, 0.8683], ["H", "2i", 0.1745, 0.1393, 0.2099], ["H", "2i", 0.2001, 0.4633, 0.4344], ["H", "2i", 0.2226, 0.089, 0.4607], ["H", "2i", 0.3425, 0.7262, 0.6341], ["H", "2i", 0.4343, 0.9335, 0.3814], ["H", "2i", 0.409, 0.2923, 0.9892]], "relaxed_in": "r²SCAN+rVV10", "starting_structure": "a measured one from the Crystallography Open Database"}, "values": {"electron_mass_mₑ": 1.9, "electron_masses_by_direction_mₑ": {"at 6° from a": 1.1, "at 8° from the normal to the ab plane": 1.8, "at 15° from the normal to the ac plane": 11}, "electron_density_of_states_mass_mₑ": 3.0, "effective_density_of_conduction_states_at_300_K_per_cm3": 1.3e+20, "conduction_bottom_at": "near k = (0.49, 0.34, 0.43)", "distance_to_the_next_conduction_band_of_its_spin_eV": 0.15, "distance_to_the_conduction_bottom_of_the_other_spin_eV": 0.01, "hole_mass_mₑ": 40, "hole_masses_by_direction_mₑ": {"at 11° from [1−10]": 24, "at 15° from [110]": "over 50", "at 15° from the normal to the ab plane": "over 50"}, "hole_density_of_states_mass_mₑ": 9.1, "effective_density_of_valence_states_at_300_K_per_cm3": 6.9e+20, "valence_top_at": "zone-boundary point k = (0, 0.5, 0)", "distance_to_the_next_valence_band_of_its_spin_eV": 0.0, "distance_to_the_valence_top_of_the_other_spin_eV": 0.17}, "ground_state": {"method": "r²SCAN+rVV10", "program": "dft", "energy_above_hull_meV_per_atom": 157, "magnetic_order": "ferromagnetic", "kind_of_order_is_decided_in_this_method": false}, "notes_on_the_results": {"notes": ["Holes, whose edge lies at the zone-boundary point k = (0, 0.5, 0): 24.5 mₑ at 11° from [1−10], 54 at 15° from [110] and 60 at 15° from the normal to the ab plane, with a harmonic mean of 39.5. Their density-of-states mass, that of one band with both spins which would hold as many carriers as all their valleys do, is 9.11 mₑ. At the edge's own wavevector, the next band of its spin lies 0.08 eV lower. Among the states within 0.1 eV of the edge, that vertical distance falls to zero. The other spin's edge lies about 0.17 eV lower.", "The gap of these bands, 1.33 eV, is well under HSE06's, 3.07, but HSE06 can overstate the gaps of such compounds, so either may be the nearer.", "The remaining notes are on the crystal's structure and ground state.", "Its volume ends 6% smaller than in the measured structure from which it began. The calculation leaves out thermal and zero-point expansion.", "The magnetic order is undecided, since the lowest states are too close to rank with confidence."], "on_the_method": {"known_error": "We have no test on magnets or on crystals of molecules or on bands as narrow as its holes', whose masses depend strongly on the functional, and whose real carriers often hop as small polarons."}}, "run_times": {"this_property": ["r²SCAN+rVV10 single point with band energies, 6 runs (37 atoms, 120 k-points, spin-polarised): from 64 s (bands at 1 k-point) to 3.1 min (bands at 320 k-points) on 16 vCPUs (Intel Xeon), summing to 11 min.", "BoltzTraP2, band interpolation and Boltzmann transport (37 atoms, 7 bands, 608 irreducible k-points): 6 s on 4 vCPUs (AMD EPYC).", "Together these used 2.9 vCPU-hours."]}}